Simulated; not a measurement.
{"formula": "Ti4Nb2Mo", "space_group": "P-1", "property": "plasma frequency and Fermi velocity", "method": {"name": "r²SCAN", "program": "The DFT code and BoltzTraP2 26.3.1", "known_error": "In our tests on 28 metals, its plasma frequencies missed the measured ones by 13% in the median and were mostly too high, most of all in the magnets Fe and FeSn, at 1.7 and 2.6 times the measured."}, "notes": ["BoltzTraP2 interpolated the bands from 2705 irreducible k-points. The sums over the Fermi surface are at 300 K, without spin–orbit coupling. The plasma frequency is Drude's, unscreened. All electrons are taken to have one mean free path λ, which isn't calculated. Correlations that make electrons heavier are left out."], "values": {"plasma_frequency_eV": 3.78, "rms_fermi_velocity_1e5_m_per_s": 2.85, "resistivity_times_mean_free_path_1e-16_ohm_m2": 10.7, "lowest_plasma_frequency_eV": 3.19, "highest_plasma_frequency_eV": 4.17, "resistivity_times_mean_free_path_along_best_axis_1e-16_ohm_m2": 8.69, "resistivity_times_mean_free_path_along_worst_axis_1e-16_ohm_m2": 14.2}, "structure": {"cell": {"a": 2.859, "b": 6.949, "c": 6.999, "alpha": 116.02, "beta": 98.26, "gamma": 99.39}, "sites": [["Ti", "2i", 0.2108, 0.7243, 0.1397], ["Ti", "2i", 0.445, 0.5826, 0.7258], ["Nb", "2i", 0.0977, 0.8595, 0.5782], ["Mo", "1a", 0, 0, 0]], "relaxed_in": "r²SCAN", "starting_structure": "a calculated one from the Alexandria database"}, "ground_state": {"method": "r²SCAN", "program": "dft", "energy_above_hull_meV_per_atom": 44, "magnetic_order": "none"}, "notes_on_the_results": {"notes": ["The plasma frequency is 4.17 eV at 14° from a, 3.90 at 9° from [101] and 3.19 at 9° from the normal to the ac plane, with a root mean square of 3.78. On their own k-mesh, these sums have 1.15 states per eV and atom at the Fermi level.", "The resistivity times λ is 8.69 × 10⁻¹⁶ Ω m² at 9° from a, 10.6 at 15° from [101] and 14.2 at 13° from the normal to the ac plane, with a harmonic mean of 10.7."]}, "run_times": {"this_property": ["r²SCAN single point with band energies, 6 runs (7 atoms, 420 k-points): from 11 s (bands at 320 k-points) to 19 s (bands at 937 k-points) on 16 vCPUs (AMD EPYC), summing to 88 s.", "BoltzTraP2, band interpolation and Boltzmann transport, 3 runs (7 atoms, 9 bands): from 6 s (338 irreducible k-points) to 36 s (2,705 irreducible k-points) on 4 vCPUs (Intel Xeon), summing to 50 s.", "Together these used 27 vCPU-minutes."]}}